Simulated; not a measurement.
{"material": "amorphous La₀.₈Si₀.₂O₁.₆ on Si", "family": "amorphous insulators on silicon, germanium and other cubic channels", "design": {"channel": "Si", "host": "La", "guest": "Si", "share": 0.2, "nitrogen": 0}, "what": "one periodic stack of amorphous La₀.₈Si₀.₂O₁.₆ and Si(001), with two interfaces", "formula": "La32O80Si96", "method": "A stack is periodic, with two abrupt interfaces on Si(001), and has no native oxide, interlayer, hydrogen or fixed charge. The insulator has just enough extra anions to take the electrons of the faces' cut bonds. The insulator was melted and quenched between the faces by the learned potential PET-MAD, with every mass set to 25 u, under restraints that keep the channel whole, its back bonds free of anions, the anions apart and the film unpolarised. Then r²SCAN relaxed it for up to about eight steps at one k-point, with the channel's inner planes held, and lined up the two sides by the potentials at their atoms. The insulator's edges are medians over 6 cells of the glass alone, which PET-MAD quenched and r²SCAN relaxed. They are from PBE0 with 1/ε∞ of exact exchange, in one snapshot of PET-MAD's zero-point and 300 K vibrations. The channel's edges are HSE06's at r²SCAN's lattice, with the valence edge raised as spin–orbit coupling raises r²SCAN's. The code is our DFT code, but for the channel's lattice and spin–orbit shift and the glass's ε∞, which are VASP's.", "check_against_measurements": {"summary": "This method failed its check, against internal photoemission from one group on 12 channels and photoemission from seven groups on silicon. Between channels, a change in the insulator's conduction edge over the channel's valence edge was 0.68 eV off (root mean square), where 0.5 was allowed and predicting no change gives 0.70. A change of insulator was 0.69 eV off for electrons, against 0.64, and 0.87 for holes, against 0.92. Without silica, both were about twice as far off as predicting no change. Against internal photoemission, the conduction edges of insulators other than silica lay 0.5 eV too low on silicon, on average, and 0.5 eV too high on germanium. Barriers for holes were 0.7 eV too high on average, and Al₂O₃'s and HfO₂'s on silicon 0.9 to 2.3 eV too high. Nine of the alloy channels weren't compared, SiGe among them. The channel's gap, which the barrier for electrons subtracts, is unchecked, as are the density, the permittivity and the bonds.", "properties": {}}, "caveats": ["The potential feels no long-range field, and it sets where the ions near the interface end up, and so the interface's dipole. Melting eight pairs again in r²SCAN moved their mean barriers by up to 0.7 eV, and the standard errors leave that out.", "A stack has a gap if r²SCAN gives it over 0.3 eV at its one k-point. The others are averaged in, and the mean is unsound if they are the majority.", "By our own rule, a cell is partly crystallised if its cations' strongest Bragg peak is over half a perfect crystal's. Glassy ones have 0.15 to 0.4 of it, and some lie between.", "The hybrid's gaps of these glasses can miss those of real films by about 2 eV either way. Silica's is 9.9 eV against a measured 8.9 (Afanas'ev and Stesmans, 2000)."], "against_photoemission": "This very pair wasn't compared. In the check's AlLaO₃ on Si, the insulator's conduction edge over the channel's valence edge is within 0.1 eV of one group's measured value, and the barrier for holes is 0.36 eV above what follows from that group's gap of the insulator. In the check's LaLuO₃ on Si, the insulator's conduction edge over the channel's valence edge is 0.12 eV below one group's measured value, and the barrier for holes is 0.21 eV above what follows from that group's gap of the insulator. In the check's LaScO₃ on Si, the insulator's conduction edge over the channel's valence edge is 0.18 eV below one group's measured value, and the barrier for holes is within 0.1 eV of what follows from that group's gap of the insulator. This design may miss by another amount.", "this_stack": {"electron_barrier_ev": 2.551, "hole_barrier_ev": 2.169, "r2scan_gap_at_one_k_point_ev": 1.171}, "mean_of_all_stacks": {"electron_barrier_ev": 2.371, "hole_barrier_ev": 2.349, "percent_with_a_gap": 80.0}, "partly_crystallised": false, "strongest_bragg_peak_of_the_cations": 0.257, "mean_atom_of_the_channel_faces": {"bonds_to_insulator_anions": 2.0, "bonds_to_insulator_cations": 0.0, "bonds_along_the_face": 0.0, "share_with_under_four_bonds": 0.0}, "largest_force_left_ev_angstrom": 0.115, "quench_ps": 13.8, "structure_from_learned_potential": {"lattice_angstrom": [[10.88, 0.0, 0.0], [0.0, 10.88, 0.0], [0.0, 0.0, 31.613]], "sites_fractional": [["Si", 0.9725, 0.9784, 0.4335], ["Si", 0.2682, 0.2814, 0.4314], ["Si", 0.0334, 0.5106, 0.4299], ["Si", 0.2361, 0.728, 0.4257], ["Si", 0.5367, 0.0259, 0.4305], ["Si", 0.7367, 0.2389, 0.4306], ["Si", 0.4754, 0.4875, 0.4332], ["Si", 0.7791, 0.7563, 0.4357], ["Si", 0.1301, 0.373, 0.3848], ["Si", 0.3832, 0.1322, 0.3891], ["Si", 0.1222, 0.8779, 0.3879], ["Si", 0.3808, 0.6248, 0.3854], ["Si", 0.6225, 0.3798, 0.3905], ["Si", 0.8748, 0.1244, 0.3888], ["Si", 0.6351, 0.87, 0.3911], ["Si", 0.8815, 0.6202, 0.3898], ["Si", 0.9995, 0.2477, 0.3447], ["Si", 0.2532, 0.0037, 0.346], ["Si", 0.9997, 0.7488, 0.3445], ["Si", 0.2528, 0.5013, 0.3428], ["Si", 0.5033, 0.2555, 0.3444], ["Si", 0.751, 0.9984, 0.345], ["Si", 0.5054, 0.7546, 0.3452], ["Si", 0.7507, 0.5007, 0.3462], ["Si", 0.125, 0.125, 0.3011], ["Si", 0.375, 0.375, 0.3011], ["Si", 0.125, 0.625, 0.3011], ["Si", 0.375, 0.875, 0.3011], ["Si", 0.625, 0.125, 0.3011], ["Si", 0.875, 0.375, 0.3011], ["Si", 0.625, 0.625, 0.3011], ["Si", 0.875, 0.875, 0.3011], ["Si", 0.0, 0.0, 0.2581], ["Si", 0.25, 0.25, 0.2581], ["Si", 0.0, 0.5, 0.2581], ["Si", 0.25, 0.75, 0.2581], ["Si", 0.5, 0.0, 0.2581], ["Si", 0.75, 0.25, 0.2581], ["Si", 0.5, 0.5, 0.2581], ["Si", 0.75, 0.75, 0.2581], ["Si", 0.125, 0.375, 0.2151], ["Si", 0.375, 0.125, 0.2151], ["Si", 0.125, 0.875, 0.2151], ["Si", 0.375, 0.625, 0.2151], ["Si", 0.625, 0.375, 0.2151], ["Si", 0.875, 0.125, 0.2151], ["Si", 0.625, 0.875, 0.2151], ["Si", 0.875, 0.625, 0.2151], ["Si", 0.0, 0.25, 0.1721], ["Si", 0.25, 0.0, 0.1721], ["Si", 0.0, 0.75, 0.1721], ["Si", 0.25, 0.5, 0.1721], ["Si", 0.5, 0.25, 0.1721], ["Si", 0.75, 0.0, 0.1721], ["Si", 0.5, 0.75, 0.1721], ["Si", 0.75, 0.5, 0.1721], ["Si", 0.125, 0.125, 0.1291], ["Si", 0.375, 0.375, 0.1291], ["Si", 0.125, 0.625, 0.1291], ["Si", 0.375, 0.875, 0.1291], ["Si", 0.625, 0.125, 0.1291], ["Si", 0.875, 0.375, 0.1291], ["Si", 0.625, 0.625, 0.1291], ["Si", 0.875, 0.875, 0.1291], ["Si", 0.0012, 0.9992, 0.0859], ["Si", 0.2478, 0.2517, 0.0884], ["Si", 0.9999, 0.4998, 0.0841], ["Si", 0.2484, 0.7507, 0.0848], ["Si", 0.4997, 0.9997, 0.085], ["Si", 0.751, 0.2491, 0.0848], ["Si", 0.5005, 0.4989, 0.0863], ["Si", 0.7496, 0.7488, 0.0849], ["Si", 0.128, 0.3696, 0.043], ["Si", 0.3669, 0.1275, 0.0455], ["Si", 0.1236, 0.8754, 0.0408], ["Si", 0.3717, 0.6201, 0.0431], ["Si", 0.6219, 0.3717, 0.0421], ["Si", 0.8807, 0.1258, 0.0422], ["Si", 0.6248, 0.875, 0.0407], ["Si", 0.8733, 0.6236, 0.0396], ["Si", 0.0261, 0.2284, 0.9985], ["Si", 0.2328, 0.0229, 0.9997], ["Si", 0.9761, 0.7738, 0.9975], ["Si", 0.2672, 0.4758, 0.9996], ["Si", 0.4704, 0.2663, 0.0023], ["Si", 0.7737, 0.9852, 0.0001], ["Si", 0.5142, 0.7241, 0.001], ["Si", 0.7253, 0.5129, 0.9984], ["O", 0.8766, 0.8689, 0.4455], ["O", 0.2506, 0.5901, 0.6373], ["O", 0.6239, 0.1821, 0.5952], ["La", 0.9894, 0.9738, 0.8984], ["O", 0.3381, 0.1679, 0.8296], ["O", 0.0411, 0.6731, 0.7475], ["Si", 0.5231, 0.5159, 0.5317], ["La", 0.6314, 0.4266, 0.8022], ["O", 0.5104, 0.1953, 0.9598], ["La", 0.8051, 0.6988, 0.7217], ["Si", 0.5901, 0.0465, 0.6139], ["O", 0.8785, 0.8845, 0.9838], ["La", 0.9253, 0.3622, 0.7159], ["La", 0.2761, 0.0183, 0.6086], ["O", 0.3738, 0.3741, 0.9838], ["O", 0.7118, 0.9783, 0.6323], ["O", 0.7546, 0.2874, 0.6751], ["La", 0.5239, 0.977, 0.9348], ["Si", 0.1873, 0.6423, 0.7502], ["La", 0.9576, 0.5705, 0.8137], ["O", 0.2097, 0.2254, 0.4745], ["O", 0.4728, 0.5388, 0.7679], ["O", 0.3088, 0.7069, 0.5659], ["La", 0.9227, 0.2261, 0.8237], ["O", 0.3039, 0.2621, 0.688], ["La", 0.2818, 0.3437, 0.7753], ["O", 0.0488, 0.0581, 0.5913], ["O", 0.2575, 0.2106, 0.5835], ["O", 0.5649, 0.6503, 0.5503], ["O", 0.0618, 0.196, 0.681], ["O", 0.3658, 0.3889, 0.4452], ["La", 0.0245, 0.8848, 0.5478], ["O", 0.3077, 0.9691, 0.9594], ["La", 0.4365, 0.9102, 0.7078], ["O", 0.4846, 0.0627, 0.6503], ["O", 0.7479, 0.6884, 0.4793], ["O", 0.5739, 0.7416, 0.7197], ["O", 0.0663, 0.0848, 0.8423], ["O", 0.2088, 0.5292, 0.9567], ["O", 0.1246, 0.1194, 0.9812], ["O", 0.0324, 0.0197, 0.4786], ["O", 0.7923, 0.2937, 0.4737], ["O", 0.1598, 0.8125, 0.6163], ["O", 0.1378, 0.6196, 0.4405], ["O", 0.1899, 0.8866, 0.8776], ["Si", 0.2465, 0.5673, 0.8501], ["La", 0.4273, 0.5882, 0.6977], ["La", 0.3162, 0.384, 0.6156], ["O", 0.9742, 0.3, 0.9581], ["O", 0.7029, 0.2491, 0.8341], ["O", 0.1946, 0.1543, 0.7524], ["Si", 0.786, 0.0373, 0.7481], ["O", 0.5369, 0.956, 0.5762], ["La", 0.2511, 0.0125, 0.4694], ["O", 0.0144, 0.4582, 0.4777], ["O", 0.3604, 0.6468, 0.8701], ["O", 0.7883, 0.9956, 0.7993], ["O", 0.2893, 0.7455, 0.7368], ["O", 0.8632, 0.2912, 0.5618], ["O", 0.5083, 0.5471, 0.4793], ["O", 0.1241, 0.4352, 0.5739], ["La", 0.7332, 0.152, 0.5312], ["La", 0.2222, 0.9969, 0.8097], ["O", 0.7158, 0.0415, 0.9573], ["O", 0.5014, 0.2758, 0.7653], ["La", 0.7098, 0.2463, 0.9106], ["O", 0.8134, 0.9523, 0.5432], ["O", 0.64, 0.0531, 0.7358], ["O", 0.0271, 0.6717, 0.542], ["O", 0.5161, 0.4241, 0.6537], ["La", 0.5539, 0.0956, 0.8114], ["O", 0.9089, 0.8181, 0.6183], ["Si", 0.2808, 0.7241, 0.6166], ["O", 0.3915, 0.4684, 0.5487], ["Si", 0.7678, 0.864, 0.8265], ["O", 0.2379, 0.0236, 0.6832], ["O", 0.2086, 0.6155, 0.8024], ["O", 0.6326, 0.4175, 0.5391], ["Si", 0.1968, 0.1595, 0.7005], ["O", 0.5248, 0.1133, 0.8849], ["O", 0.8528, 0.9356, 0.7181], ["La", 0.9862, 0.4952, 0.9284], ["O", 0.8549, 0.17, 0.7502], ["O", 0.7563, 0.7564, 0.7906], ["O", 0.6245, 0.6001, 0.8455], ["O", 0.8787, 0.5406, 0.6718], ["O", 0.1217, 0.5965, 0.8768], ["La", 0.0062, 0.6182, 0.618], ["O", 0.4651, 0.7576, 0.953], ["La", 0.4446, 0.8171, 0.5254], ["La", 0.0751, 0.2424, 0.548], ["O", 0.4718, 0.977, 0.4735], ["O", 0.6203, 0.6209, 0.988], ["O", 0.2532, 0.9557, 0.5356], ["O", 0.0263, 0.7255, 0.9522], ["O", 0.9004, 0.4331, 0.8668], ["La", 0.5536, 0.2376, 0.6965], ["O", 0.5294, 0.3791, 0.8877], ["O", 0.279, 0.4224, 0.848], ["O", 0.2871, 0.7759, 0.4713], ["O", 0.8841, 0.836, 0.8564], ["O", 0.8133, 0.5782, 0.5833], ["La", 0.5558, 0.5729, 0.9078], ["O", 0.7564, 0.4678, 0.9504], ["O", 0.2295, 0.5149, 0.7272], ["O", 0.0348, 0.3884, 0.7841], ["O", 0.4283, 0.9324, 0.7823], ["O", 0.6395, 0.1282, 0.4481], ["O", 0.3926, 0.7851, 0.6438], ["La", 0.9247, 0.0208, 0.6512], ["La", 0.2371, 0.7531, 0.9264], ["La", 0.7175, 0.4003, 0.6157], ["O", 0.6334, 0.8833, 0.849], ["La", 0.1944, 0.5643, 0.5204], ["O", 0.8024, 0.5062, 0.7616], ["La", 0.727, 0.7992, 0.5834], ["La", 0.3625, 0.2613, 0.8935], ["O", 0.8655, 0.1338, 0.8893], ["La", 0.5159, 0.7317, 0.7989], ["La", 0.8275, 0.5074, 0.5144]]}, "structure_after_r2scan": {"lattice_angstrom": [[10.88, 0.0, 0.0], [0.0, 10.88, 0.0], [0.0, 0.0, 31.613]], "sites_fractional": [["Si", 0.9699, 0.9794, 0.4334], ["Si", 0.2643, 0.2793, 0.4305], ["Si", 0.0286, 0.5105, 0.4284], ["Si", 0.2318, 0.7278, 0.4251], ["Si", 0.5312, 0.025, 0.4299], ["Si", 0.733, 0.2386, 0.4294], ["Si", 0.4718, 0.485, 0.4322], ["Si", 0.7746, 0.7589, 0.4344], ["Si", 0.1273, 0.3728, 0.3842], ["Si", 0.3796, 0.1314, 0.3886], ["Si", 0.1194, 0.8788, 0.3877], ["Si", 0.3782, 0.6253, 0.3854], ["Si", 0.6203, 0.3799, 0.3895], ["Si", 0.873, 0.1248, 0.3886], ["Si", 0.6316, 0.8715, 0.3904], ["Si", 0.8771, 0.6212, 0.3892], ["Si", 0.9984, 0.2466, 0.3442], ["Si", 0.2517, 0.0025, 0.3455], ["Si", 0.9984, 0.7481, 0.3444], ["Si", 0.2519, 0.5004, 0.3426], ["Si", 0.5014, 0.2539, 0.3441], ["Si", 0.7504, 0.9982, 0.3447], ["Si", 0.5041, 0.7535, 0.3448], ["Si", 0.7494, 0.5003, 0.3454], ["Si", 0.125, 0.125, 0.3011], ["Si", 0.375, 0.375, 0.3011], ["Si", 0.125, 0.625, 0.3011], ["Si", 0.375, 0.875, 0.3011], ["Si", 0.625, 0.125, 0.3011], ["Si", 0.875, 0.375, 0.3011], ["Si", 0.625, 0.625, 0.3011], ["Si", 0.875, 0.875, 0.3011], ["Si", 0.0, 0.0, 0.2581], ["Si", 0.25, 0.25, 0.2581], ["Si", 0.0, 0.5, 0.2581], ["Si", 0.25, 0.75, 0.2581], ["Si", 0.5, 0.0, 0.2581], ["Si", 0.75, 0.25, 0.2581], ["Si", 0.5, 0.5, 0.2581], ["Si", 0.75, 0.75, 0.2581], ["Si", 0.125, 0.375, 0.2151], ["Si", 0.375, 0.125, 0.2151], ["Si", 0.125, 0.875, 0.2151], ["Si", 0.375, 0.625, 0.2151], ["Si", 0.625, 0.375, 0.2151], ["Si", 0.875, 0.125, 0.2151], ["Si", 0.625, 0.875, 0.2151], ["Si", 0.875, 0.625, 0.2151], ["Si", 0.0, 0.25, 0.1721], ["Si", 0.25, 0.0, 0.1721], ["Si", 0.0, 0.75, 0.1721], ["Si", 0.25, 0.5, 0.1721], ["Si", 0.5, 0.25, 0.1721], ["Si", 0.75, 0.0, 0.1721], ["Si", 0.5, 0.75, 0.1721], ["Si", 0.75, 0.5, 0.1721], ["Si", 0.125, 0.125, 0.1291], ["Si", 0.375, 0.375, 0.1291], ["Si", 0.125, 0.625, 0.1291], ["Si", 0.375, 0.875, 0.1291], ["Si", 0.625, 0.125, 0.1291], ["Si", 0.875, 0.375, 0.1291], ["Si", 0.625, 0.625, 0.1291], ["Si", 0.875, 0.875, 0.1291], ["Si", 0.9995, 0.0009, 0.0863], ["Si", 0.2474, 0.2525, 0.0886], ["Si", 0.9987, 0.5012, 0.0844], ["Si", 0.2477, 0.7517, 0.085], ["Si", 0.4989, 0.0005, 0.0851], ["Si", 0.7496, 0.2505, 0.085], ["Si", 0.4995, 0.5004, 0.086], ["Si", 0.7488, 0.7492, 0.0847], ["Si", 0.1268, 0.3723, 0.044], ["Si", 0.3669, 0.1286, 0.0456], ["Si", 0.1218, 0.8772, 0.0416], ["Si", 0.3698, 0.622, 0.0428], ["Si", 0.6214, 0.3737, 0.0418], ["Si", 0.8792, 0.1281, 0.0426], ["Si", 0.6231, 0.8759, 0.0407], ["Si", 0.8732, 0.6246, 0.0393], ["Si", 0.0247, 0.2327, 0.9994], ["Si", 0.2285, 0.0253, 0.0006], ["Si", 0.9762, 0.7764, 0.9976], ["Si", 0.2638, 0.4783, 0.9995], ["Si", 0.4677, 0.2707, 0.0024], ["Si", 0.7731, 0.9872, 0.0005], ["Si", 0.5123, 0.7251, 0.0002], ["Si", 0.7237, 0.516, 0.998], ["O", 0.8743, 0.869, 0.4446], ["O", 0.2483, 0.5802, 0.6354], ["O", 0.6136, 0.1737, 0.5945], ["La", 0.9774, 0.9636, 0.8944], ["O", 0.3335, 0.1645, 0.8298], ["O", 0.0343, 0.661, 0.7438], ["Si", 0.5178, 0.5081, 0.531], ["La", 0.6266, 0.4163, 0.7987], ["O", 0.5081, 0.2013, 0.9596], ["La", 0.7999, 0.6915, 0.718], ["Si", 0.5724, 0.0385, 0.6116], ["O", 0.8765, 0.8854, 0.9844], ["La", 0.9265, 0.3546, 0.714], ["La", 0.2554, 0.0117, 0.6108], ["O", 0.3696, 0.3763, 0.9843], ["O", 0.6866, 0.965, 0.6329], ["O", 0.7742, 0.248, 0.6671], ["La", 0.5169, 0.9844, 0.9388], ["Si", 0.1798, 0.63, 0.747], ["La", 0.9472, 0.5633, 0.8105], ["O", 0.2048, 0.2258, 0.4736], ["O", 0.4545, 0.5162, 0.7655], ["O", 0.3014, 0.6985, 0.5641], ["La", 0.9156, 0.2182, 0.8207], ["O", 0.3032, 0.2557, 0.687], ["La", 0.2854, 0.3425, 0.7739], ["O", 0.0344, 0.0564, 0.5926], ["O", 0.2469, 0.2036, 0.5826], ["O", 0.558, 0.6422, 0.55], ["O", 0.0614, 0.1907, 0.6798], ["O", 0.3624, 0.3867, 0.444], ["La", 0.0105, 0.8826, 0.5491], ["O", 0.3004, 0.9673, 0.9605], ["La", 0.433, 0.9015, 0.7049], ["O", 0.4659, 0.059, 0.6475], ["O", 0.7399, 0.6921, 0.4779], ["O", 0.5648, 0.7257, 0.7193], ["O", 0.0349, 0.0524, 0.8324], ["O", 0.2033, 0.5324, 0.9571], ["O", 0.1238, 0.1248, 0.9826], ["O", 0.0255, 0.0224, 0.4789], ["O", 0.7865, 0.2937, 0.4726], ["O", 0.152, 0.8012, 0.6155], ["O", 0.1336, 0.6186, 0.4388], ["O", 0.1855, 0.8907, 0.8771], ["Si", 0.2393, 0.5633, 0.8482], ["La", 0.4201, 0.5749, 0.6948], ["La", 0.3125, 0.3736, 0.613], ["O", 0.9725, 0.3083, 0.96], ["O", 0.6979, 0.2397, 0.8331], ["O", 0.1857, 0.1592, 0.7526], ["Si", 0.7763, 0.027, 0.746], ["O", 0.5217, 0.9518, 0.573], ["La", 0.2463, 0.0116, 0.4721], ["O", 0.0068, 0.4572, 0.4757], ["O", 0.355, 0.645, 0.8665], ["O", 0.778, 0.9808, 0.7966], ["O", 0.2852, 0.7304, 0.7345], ["O", 0.8553, 0.2804, 0.562], ["O", 0.5082, 0.5412, 0.4784], ["O", 0.1163, 0.43, 0.5721], ["La", 0.7176, 0.1496, 0.5298], ["La", 0.216, 0.9964, 0.8074], ["O", 0.7152, 0.0442, 0.9579], ["O", 0.4997, 0.2602, 0.7627], ["La", 0.7143, 0.2492, 0.909], ["O", 0.7994, 0.9555, 0.5433], ["O", 0.6296, 0.0402, 0.7335], ["O", 0.0212, 0.6684, 0.54], ["O", 0.5208, 0.4118, 0.6536], ["La", 0.5481, 0.0818, 0.81], ["O", 0.8962, 0.8082, 0.6158], ["Si", 0.2748, 0.7154, 0.6149], ["O", 0.3852, 0.4593, 0.5464], ["Si", 0.7555, 0.8473, 0.8226], ["O", 0.2383, 0.0169, 0.687], ["O", 0.2028, 0.6043, 0.7995], ["O", 0.6271, 0.4095, 0.5386], ["Si", 0.195, 0.1554, 0.7009], ["O", 0.5252, 0.1061, 0.8849], ["O", 0.8436, 0.9311, 0.7142], ["La", 0.9812, 0.4988, 0.9265], ["O", 0.8416, 0.1618, 0.7485], ["O", 0.7787, 0.7386, 0.7879], ["O", 0.6148, 0.5958, 0.8382], ["O", 0.8687, 0.5232, 0.6677], ["O", 0.1158, 0.597, 0.8748], ["La", 0.9993, 0.6134, 0.6155], ["O", 0.4645, 0.76, 0.9521], ["La", 0.4379, 0.8097, 0.5248], ["La", 0.0642, 0.2368, 0.5468], ["O", 0.4693, 0.9748, 0.4731], ["O", 0.6184, 0.6227, 0.9876], ["O", 0.2399, 0.9502, 0.5368], ["O", 0.0266, 0.7313, 0.9519], ["O", 0.8889, 0.4334, 0.8667], ["La", 0.5509, 0.2244, 0.6935], ["O", 0.534, 0.3858, 0.8878], ["O", 0.2716, 0.4183, 0.8484], ["O", 0.2829, 0.7734, 0.4706], ["O", 0.8499, 0.828, 0.8613], ["O", 0.807, 0.5723, 0.5804], ["La", 0.5664, 0.5819, 0.9029], ["O", 0.7561, 0.474, 0.9498], ["O", 0.2179, 0.5017, 0.7239], ["O", 0.022, 0.3816, 0.7828], ["O", 0.4119, 0.9267, 0.7788], ["O", 0.6341, 0.1286, 0.4461], ["O", 0.3866, 0.7789, 0.6413], ["La", 0.8911, 0.051, 0.6499], ["La", 0.2368, 0.7537, 0.924], ["La", 0.7222, 0.3915, 0.6146], ["O", 0.6121, 0.8616, 0.8373], ["La", 0.1868, 0.559, 0.519], ["O", 0.7936, 0.4922, 0.757], ["La", 0.717, 0.7934, 0.5829], ["La", 0.3688, 0.2631, 0.8922], ["O", 0.8768, 0.1429, 0.8906], ["La", 0.483, 0.7178, 0.7957], ["La", 0.8173, 0.5083, 0.512]]}, "definitions": "The barrier for holes is the channel's valence edge less the insulator's, and that for electrons is the insulator's conduction edge less the channel's. By our own rule, the glass's valence edge passes over one filled level for every 20 anions, which in oxides usually puts it 0.2 to 0.7 eV under the highest, and with nitrogen can put it further. Its conduction edge passes over up to as many empty levels that are spread over fewer than ten atoms.", "run_times": ["r²SCAN and HSE06 on the channel's crystal in our DFT code (8 atoms): 26 s on 16 vCPUs (Intel Xeon).", "melt, quench and vibrations of the glass with PET-MAD, 6 runs (91 atoms): 763 to 1,144 s each on 4 vCPUs (Intel Xeon).", "r²SCAN relaxation of the glass in our DFT code, 6 runs (91 atoms): 180 to 575 s each on 16 vCPUs (AMD EPYC, Intel Xeon).", "levels of the glass in our DFT code, once with HSE06 and twice with dielectric-dependent PBE0, 6 runs (91 atoms): 192 to 446 s each on 16 vCPUs (AMD EPYC, Intel Xeon).", "melt and quench of the insulator on the channel with PET-MAD, 10 runs (208 atoms): 545 to 1,108 s each on 16 vCPUs (AMD EPYC, Intel Xeon).", "r²SCAN relaxation of the stack in our DFT code, 10 runs (208 atoms): 118 to 236 s each on 16 vCPUs (AMD EPYC, Intel Xeon)."]}